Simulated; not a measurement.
{"formula": "Y3InAl3", "space_group": "C2/m", "property": "orbital make-up of the electronic states", "method": {"name": "r²SCAN, with Löwdin's projections of the states", "program": "our DFT code", "known_error": "In our tests on 61 crystals, our DFT code and VASP agreed within 0.05 eV on a centre and 1 point on a share nine times in ten, but another choice of orbitals often changes a share by 10 to 60% of itself, and typically moves a centre by 0.1 eV, or by 0.3 for an early metal's d and 0.7 for a metal's p."}, "notes": ["Our DFT code projects the states on free atoms' orbitals, made orthogonal by Löwdin's method, and our own script averages over energy, so counts and shares are approximate.", "A shell's centre is the mean energy of the middle 80% of its filled states, over all its element's atoms, and its marks are the means around their 10% and 90% points. Its count includes its share of the bonds, so a formally empty shell has one too.", "Energies are from the Fermi level, and states are counted down to −17 eV. A shell may have gaps between its marks, so its centre is a mean and needn't be a level. Weight in a distant band can pull a mark far out, and the centre too.", "Densities of states are of both spins, and are converged to about 5%, except beside narrow peaks and in dips. Those at the Fermi level are averaged over about 0.1 eV, so beside a steep edge they take in its tail.", "The rest of the states lies in shells that aren't named, such as most elements' outer s, or in no orbital, as between the atoms. Most metals' empty p shells aren't projected on, so their neighbours' counts and shares take in part of that weight.", "The d shell of Y is wide enough to take in part of the neighbours' states, so its weight in the filled states and at the Fermi level can be too high.", "These states are calculated without spin–orbit coupling, which would split In 5p."], "caution": "The crystal's structure or ground state is in some doubt; see the notes after the results.", "structure": {"cell": {"a": 11.134, "b": 4.495, "c": 14.522, "beta": 109.45}, "sites": [["Y", "4i", 0.0232, 0, 0.3757], ["Y", "4i", 0.106, 0, 0.9251], ["Y", "4i", 0.2355, 0, 0.2198], ["In", "4i", 0.2625, 0, 0.6107], ["Al", "4i", 0.3773, 0, 0.454], ["Al", "4i", 0.3941, 0, 0.9255], ["Al", "4i", 0.4777, 0, 0.7753]], "relaxed_in": "r²SCAN", "starting_structure": "a calculated one from the Alexandria database"}, "values": {"filled_shells": {"Y 4d": {"electrons_per_atom": 2.0, "centre_eV": -1.56, "lower_mark_eV": -5.0, "upper_mark_eV": -0.3}, "In 5s": {"electrons_per_atom": 1.0, "centre_eV": -6.46, "lower_mark_eV": -8.6, "upper_mark_eV": -2.9}, "In 5p": {"electrons_per_atom": 2.3, "centre_eV": -2.95, "lower_mark_eV": -6.5, "upper_mark_eV": -0.8}, "Al 3p": {"electrons_per_atom": 2.4, "centre_eV": -2.16, "lower_mark_eV": -5.7, "upper_mark_eV": -0.6}}, "states_at_the_fermi_level_per_eV_per_atom": 0.53, "mean_states_per_eV_per_atom_in_ranges_from_the_fermi_level": {"−1.5 to 0 eV": 0.72, "−0.3 to 0 eV": 0.51, "0 to 0.3 eV": 0.61, "0 to 1.5 eV": 0.54}, "shares_at_the_fermi_level_percent": {"Y 4d": 67, "Al 3p": 20, "In 5p": 6, "In 5s": 1, "the rest": 6}, "states_at_the_fermi_level_per_eV_per_atom_of_its_element": {"Y 4d": 0.82, "In 5s": 0.024, "In 5p": 0.22, "Al 3p": 0.25}}, "ground_state": {"method": "r²SCAN", "program": "our DFT code", "energy_above_hull_meV_per_atom": 79, "magnetic_order": "ferromagnetic", "kind_of_order_is_decided_in_this_method": false}, "notes_on_the_results": {"notes": ["Within 1.5 eV of the Fermi level the density of states, per eV and atom and averaged over about 0.1 eV, is highest (0.94) at −0.65 eV. It stays above half of that from −2.18 to +1.18 eV, which reaches beyond those 1.5 eV. Within 1.5 eV of the Fermi level it is lowest (0.46) at +1.25 eV.", "The remaining notes are on the crystal's structure and ground state.", "The magnetic order is undecided, since the lowest states are too close to rank with confidence. DFT often gives a metal weak moments that the real one lacks, so this one's may not be real."]}, "run_times": {"this_property": ["Our DFT code, r²SCAN single point with density of states, 2 runs (14 atoms, 9×9×9 k-mesh, 16×16×16 k-mesh for the density of states, spin-polarised): 7.5 to 8.2 min each on 16 vCPUs (AMD EPYC)."]}}